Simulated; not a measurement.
{"formula": "RhAs3", "space_group": "Im-3", "property": "relaxed structure and ground state", "method": {"name": "rVV10", "program": "VASP 6.6.1", "in_general": "The crystal is relaxed with density functional theory in VASP, a plane-wave PAW code, using rVV10, a nonlocal van der Waals functional, with spin. DFT starts from a learned potential's guess (PET-MAD or PET-OMat) where that lies near the starting structure, and from the starting structure too where the guess goes far. A few collinear magnetic orders are tried wherever a moment survives, and the relaxation keeps the starting symmetry unless such an order lowers it. All this is at 0 K, for perfectly ordered crystals, without zero-point energy, spin–orbit coupling or a Hubbard U. VASP gives the energies, forces and stresses, and our own optimiser moves the atoms and the cell, with the stress corrected for the finite cutoff."}, "values": {"volume_Å3_per_atom": 20.35, "density_g_per_cm3": 6.68, "formation_energy_eV_per_atom": -0.356, "band_gap_eV": 0.0, "magnetic_order": "none"}, "structure": {"cell": {"a": 8.668}, "sites": [["Rh", "8c", 0.25, 0.25, 0.25], ["As", "24g", 0, 0.146, 0.3478]], "relaxed_in": "rVV10", "starting_structure": "a measured one from the Crystallography Open Database", "before_relaxation": {"space_group": "Im-3", "cell": {"a": 8.451}, "sites": [["Rh", "8c", 0.25, 0.25, 0.25], ["As", "24g", 0, 0.1459, 0.3483]]}}, "measured": ["Measured at an unlisted temperature: a = 8.451 Å (Acta Chemica Scandinavica A 28, 99, 1974; COD 9015095). The relaxed volume is 7.9% larger. In the measured cell, the relaxed fractional coordinates put every atom within 0.01 Å of its measured place."], "notes_on_the_results": {"notes": ["Relaxed RhAs₃: space group Im-3, 16 atoms in the primitive cell, 20.35 Å³ per atom, 6.68 g/cm³", "Neighbours: Rh has 6 As at 2.50 Å [RhAs₆ octahedron, angles 84 to 96°]. As has 2 Rh at 2.50 Å and 2 As at 2.53 and 2.64 Å.", "Formation energy: −0.356 eV per atom, from fcc Rh (space group Fm-3m) and grey As (space group R-3m).", "Magnetism: no moments survive from a start with parallel spins.", "Band gap (rVV10): none, as the valence and conduction bands overlap, by at least 0.07 eV. The density of states at the Fermi level, averaged over about 0.1 eV, is under 0.02 per eV per atom."]}, "run_times": {"this_calculation": ["VASP, rVV10 single point, 2 runs (16 atoms): 47 s (3×3×3 k-mesh, spin-polarised, light settings) and 94 s (6×6×6 k-mesh) on 32 vCPUs (AMD EPYC).", "The learned potential PET-OMat, finite-difference Hessian to precondition DFT's relaxation (16 atoms): 10 s on 4 vCPUs (AMD EPYC).", "VASP, rVV10 relaxation (16 atoms, 4×4×4 k-mesh, 3 steps): 2.1 min on 32 vCPUs (AMD EPYC).", "VASP, rVV10 single point with band energies (16 atoms, 6×6×6 k-mesh, bands at 155 k-points): 7.2 min on 32 vCPUs (AMD EPYC).", "Together these used 6.2 vCPU-hours."]}}